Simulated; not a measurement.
{"formula": "Tl2TeBr2Cl4", "space_group": "I4/m", "property": "Bader charges", "method": {"name": "r²SCAN+rVV10, with Bader's analysis of the density", "program": "our DFT code", "known_error": "In our tests on over 100 crystals, our DFT code's and VASP's mean charges of an element differed by 0.01 e in the median, and by about 0.3 e at most, in perchlorates, where our DFT code's match a calculation with all the electrons."}, "notes": ["A Bader charge is not an oxidation state: in a salt it's usually smaller, and in an alloy it also counts how the atoms share the space.", "Our own script averages the atoms' charges, and gives any maximum of the density on a bond between two like atoms of a non-metal or metalloid to those atoms.", "The values leave out spin–orbit coupling.", "The remaining notes are on the crystal's structure and ground state.", "Without spin–orbit coupling, the gap in r²SCAN+rVV10 of a halide of Tl or Pb is typically about 10% too narrow.", "With spin–orbit coupling a gap in r²SCAN+rVV10 is usually too narrow, so it needn't be nearer the real one than the gap without."], "structure": {"cell": {"a": 7.033, "c": 10.691}, "sites": [["Tl", "4d", 0, 0.5, 0.25], ["Te", "2a", 0, 0, 0], ["Br", "4e", 0, 0, 0.2544], ["Cl", "8h", 0.1994, 0.3017, 0]], "relaxed_in": "r²SCAN+rVV10", "starting_structure": "a calculated one, made by putting other elements into a structure from the Materials Project or the Crystallography Open Database and relaxing it with the learned potential PET-OMat"}, "values": {"mean_charges_e": {"Tl": 0.77, "Te": 1.7, "Br": -0.47, "Cl": -0.57}, "mean_basin_volumes_Å3": {"Tl": 31.1, "Te": 17.5, "Br": 33.8, "Cl": 29.2}}, "ground_state": {"method": "r²SCAN+rVV10", "program": "our DFT code", "energy_above_hull_meV_per_atom": 0, "magnetic_order": "none"}, "run_times": {"this_property": ["Our DFT code, r²SCAN+rVV10 single point with Bader charges (9 atoms, 144 k-points): 21 s on 4 vCPUs (Intel Xeon)."]}}